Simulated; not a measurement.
{"formula": "C12H8Cl2MnN4", "space_group": "P2_1/c", "property": "band gap and magnetic moments under pressure", "method": {"name": "r²SCAN+rVV10, from cells of slightly less and more volume with the shape and atoms relaxed, at 0 K", "program": "dft", "known_error": "In our tests of r²SCAN on nine mostly stiff crystals without moments, the gap's dE/d ln V was on average 1.0 eV from the measured one and its dE/dP 7 meV per GPa, though a soft crystal's error per GPa can be many times that, and those tests say nothing of a magnet's slopes."}, "notes": ["Its molecules, chains or layers are only weakly bound to one another, so the modulus, and any slope per GPa, is rough.", "The remaining notes are on the crystal's structure and ground state.", "Without a U, the gap in r²SCAN+rVV10 of a compound with moments on an open d shell can be several times too narrow.", "r²SCAN+rVV10 can choose the wrong magnetic order, or give one to a crystal that really has none."], "values": {"gap_slope_with_pressure_meV_per_GPa": -162, "gap_slope_with_log_volume_eV": 2.67, "least_direct_gap_slope_with_log_volume_eV": 2.66, "log_moment_slope_with_log_volume": 0.03, "hydrostatic_bulk_modulus_GPa": 16.4}, "structure": {"cell": {"a": 3.616, "b": 15.152, "c": 11.341, "beta": 90.49}, "sites": [["Mn", "2a", 0, 0, 0], ["C", "4e", 0.0384, 0.2188, 0.3383], ["C", "4e", 0.0912, 0.7423, 0.2722], ["C", "4e", 0.11, 0.6777, 0.3584], ["C", "4e", 0.115, 0.07, 0.2662], ["C", "4e", 0.139, 0.131, 0.3586], ["C", "4e", 0.2701, 0.1064, 0.4727], ["N", "4e", -0.0047, 0.0937, 0.1591], ["N", "4e", 0.3786, 0.0906, 0.5666], ["H", "4e", 0.0667, 0.2322, 0.9071], ["H", "4e", 0.1769, 0.6907, 0.7913], ["H", "4e", 0.2185, 0.6923, 0.4455], ["H", "4e", 0.1971, 0.0018, 0.2788], ["Cl", "4e", 0.495, 0.0886, 0.902]], "relaxed_in": "r²SCAN+rVV10", "starting_structure": "a measured one from the Crystallography Open Database"}, "ground_state": {"method": "r²SCAN+rVV10", "program": "dft", "energy_above_hull_meV_per_atom": 274, "band_gap_eV": 1.84, "magnetic_order": "antiferromagnetic"}, "notes_on_the_results": {"notes": ["With 2% less and more volume (steps of 0.02 in ln V), and the shape and atoms relaxed, in the same magnetic order, the pressure changes by +0.36 and −0.30 GPa, which is a bulk modulus of 16.4 GPa. Each 1% of volume changes a by 0.37%, b by 0.26% and c by 0.37%, and the angles too.", "The r²SCAN+rVV10 gap changes by −54 meV when squeezed and by +52 meV when stretched, so dE/d ln V is 2.67 eV and dE/dP is −162.3 meV per GPa.", "The gap stays direct, so the least direct gap has nearly the same slope.", "The integral of the spin density's size, which is 0.18 μB per atom, changes by −0.07% when squeezed and by +0.06% when stretched, so d ln m/d ln V is 0.03.", "The remaining notes are on the crystal's structure and ground state.", "Its volume ends 6% smaller than in the measured structure from which it began. The calculation leaves out thermal and zero-point expansion."]}, "run_times": {"this_property": ["r²SCAN+rVV10 relaxation in a fixed cell, 9 runs (108 atoms, 36 k-points, spin-polarised): from 38 s (1 step) to 4.2 min (8 steps) on 16 vCPUs, summing to 18 min.", "r²SCAN+rVV10 single point with band energies, 3 runs (108 atoms, 36 k-points, bands at 21 k-points, spin-polarised): 81 s to 2.7 min each on 16 vCPUs (Intel Xeon), summing to 5.8 min.", "Together these used 6.3 vCPU-hours."]}}